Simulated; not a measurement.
{"formula": "SrFe2OS2", "space_group": "Pmmn", "property": "orbital make-up of the electronic states", "method": {"name": "r²SCAN, with Löwdin's projections of the states", "program": "our DFT code", "known_error": "In our tests on 61 crystals, our DFT code and VASP agreed within 0.05 eV on a centre and 1 point on a share nine times in ten, but another choice of orbitals often changes a share by 10 to 60% of itself, and typically moves a centre by 0.1 eV, or by 0.3 for an early metal's d and 0.7 for a metal's p."}, "notes": ["Our DFT code projects the states on free atoms' orbitals, made orthogonal by Löwdin's method, and our own script averages over energy, so counts and shares are approximate.", "A shell's centre is the mean energy of the middle 80% of its filled states, over all its element's atoms, and its marks are the means around their 10% and 90% points. Its count includes its share of the bonds, so a formally empty shell has one too.", "What a shell has below the lowest energy that is counted, as in the 2s bands of N, O and F, is left out, so its count can be short.", "Energies are from the valence-band top, and states are counted down to −12 eV. A shell may have gaps between its marks, so its centre is a mean and needn't be a level. Weight in a distant band can pull a mark far out, and the centre too.", "The shares of the highest filled and the lowest empty state are means over any states that are degenerate with them. Those within 0.3 eV can differ, since a flatter band nearby can outweigh that state.", "The rest of the states lies in shells that aren't named, such as most elements' outer s, or in no orbital, as between the atoms. Most metals' empty p shells aren't projected on, so their neighbours' counts and shares take in part of that weight.", "The empty d shell of Sr is projected on for the shares, and not for the counts.", "The d shell of Sr is wide enough to take in part of the neighbours' states, so its weight in the filled states can be too high.", "The remaining notes are on the crystal's structure and ground state.", "r²SCAN can choose the wrong magnetic order, or give one to a crystal that really has none."], "caution": "The crystal's structure or ground state is in some doubt; see the notes after the results.", "structure": {"origin_choice": 2, "cell": {"a": 3.857, "b": 9.212, "c": 6.323}, "sites": [["Sr", "2a", 0.25, 0.25, 0.0017], ["Fe", "4e", 0.25, 0.5704, 0.3847], ["O", "2b", 0.25, 0.75, 0.2462], ["S", "4e", 0.25, 0.5481, 0.7469]], "relaxed_in": "r²SCAN", "starting_structure": "a calculated one from the Materials Project"}, "values": {"filled_shells": {"Fe 3d": {"electrons_per_atom": 6.4, "centre_eV": -3.45, "lower_mark_eV": -5.9, "upper_mark_eV": -0.9}, "O 2p": {"electrons_per_atom": 5.2, "centre_eV": -4.98, "lower_mark_eV": -6.6, "upper_mark_eV": -2.4}, "S 3p": {"electrons_per_atom": 5.1, "centre_eV": -4.29, "lower_mark_eV": -6.0, "upper_mark_eV": -2.0}}, "shares_within_0.3_eV_of_the_valence_band_top_percent": {"Fe 3d": 82, "S 3p": 9, "Sr 4d": 2, "O 2p": 2, "the rest": 5}, "shares_within_0.3_eV_of_the_conduction_band_bottom_percent": {"Fe 3d": 80, "S 3p": 9, "O 2p": 3, "Sr 4d": 2, "the rest": 5}, "shares_of_the_highest_filled_state_percent": {"Fe 3d": 84, "S 3p": 9, "O 2p": 3, "Sr 4d": 1, "the rest": 3}, "shares_of_the_lowest_empty_state_percent": {"Fe 3d": 83, "S 3p": 6, "Sr 4d": 3, "O 2p": 2, "the rest": 6}}, "ground_state": {"method": "r²SCAN", "program": "our DFT code", "energy_above_hull_meV_per_atom": 0, "magnetic_order": "antiferromagnetic"}, "notes_on_the_results": {"notes": ["The remaining notes are on the crystal's structure and ground state.", "In its magnetic order, a distortion strains the crystal by up to 1.0% and shifts atoms by up to 0.05 Å, which is averaged out in the structure that is given.", "Without a U, the gap in r²SCAN of a compound with moments on an open d shell can be several times too narrow."]}, "run_times": {"this_property": ["Our DFT code, r²SCAN single point with density of states, 2 runs (24 atoms, 80 k-points, 432-point k-mesh for the density of states, spin-polarised): 88 s each on 16 vCPUs (AMD EPYC).", "Of these, the runs added for the analysis of the shells (methods run: r²SCAN) used 23 vCPU-minutes.", "Of these, the runs added for the analysis of the band edges (methods run: r²SCAN) used 23 vCPU-minutes.", "A calculation may also rest on runs that weren't added for it."]}}